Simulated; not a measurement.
{"formula": "Bi5Nb3O15", "space_group": "Pnc2", "property": "Pockels effect", "method": {"name": "r²SCAN perturbation theory for χ⁽²⁾, the Raman tensors and the Born charges, and r²SCAN+rVV10 finite displacements for the vibrations at Γ, in a clamped cell at 0 K and at low optical frequency", "program": "The DFT code, with our own scripts for combining those by Veithen, Gonze and Ghosez's formula", "known_error": "In our tests of χ⁽²⁾, from which the electrons' part follows, on 17 crystals with gaps over 1.5 eV in r²SCAN, a main entry was typically 15% from the one measured with infrared light and at worst 3 times it, in NaNO₂, and small entries were far rougher."}, "notes": ["The electrons' response keeps r²SCAN's own gap, which is about 1.7 eV on its k-mesh, though a mesh can miss the band edges. The electrons' part of r doesn't rest on the vibrations, and is given for its own best directions.", "Where a cation has a lone pair, as Pb, Bi and Sn can, r²SCAN can greatly overstate the polar distortion, as it did in PbTiO₃ and Sn₂P₂S₆.", "The tests that give the known error had no compound of Bi.", "The values leave out spin–orbit coupling.", "The remaining notes are on the crystal's structure and ground state.", "The gap in r²SCAN+rVV10 is typically 20 to 30% too narrow, by our tests."], "values": {"largest_r_pm_per_V": null, "largest_n3r_pm_per_V": null, "largest_n3r_over_the_permittivity_along_the_field_pm_per_V": null, "largest_electrons_part_pm_per_V": 1.26, "refractive_indices_for_light_polarised": {"along a": 2.312, "along b": 2.432, "along c": 2.357}}, "structure": {"cell": {"a": 21.428, "b": 5.459, "c": 5.53}, "sites": [["Bi", "2a", 0, 0, 0], ["Bi", "4c", 0.257, 0.0097, 0.0581], ["Bi", "4c", 0.3765, 0.5206, 0.0155], ["Nb", "2b", 0.5, 0, 0.0751], ["Nb", "4c", 0.1093, 0.0004, 0.5808], ["O", "2a", 0, 0, 0.6177], ["O", "4c", 0.0904, 0.771, 0.8681], ["O", "4c", 0.0885, 0.2445, 0.853], ["O", "4c", 0.1919, 0.0082, 0.5864], ["O", "4c", 0.3063, 0.7496, 0.3251], ["O", "4c", 0.3084, 0.2444, 0.3134], ["O", "4c", 0.4117, 0.5922, 0.6356], ["O", "4c", 0.4804, 0.2458, 0.3635]], "relaxed_in": "r²SCAN+rVV10", "starting_structure": "a calculated one from the Materials Project"}, "ground_state": {"method": "r²SCAN+rVV10", "program": "dft", "energy_above_hull_meV_per_atom": 14, "magnetic_order": "none"}, "notes_on_the_results": {"notes": ["No r is given. A vibration at Γ is imaginary, at 133i cm⁻¹, so in r²SCAN+rVV10 the crystal would distort, unless zero-point motion or heat holds it. The ions' response is given only at a minimum. That vibration's kinetic energy is 84% O and 16% Bi. Moving the atoms along the vibration at 133i cm⁻¹ would lower the space group to Pc."]}, "run_times": {"this_property": ["r²SCAN DFPT Raman tensors and χ⁽²⁾ with their ground state (46 atoms, 40 k-points, further k-points of its own for the field's response): 8.0 min on 16 vCPUs (AMD EPYC).", "r²SCAN+rVV10 finite-difference Γ-point phonons with their ground state (46 atoms, 24 k-points): 19 min on 16 vCPUs (AMD EPYC).", "r²SCAN DFPT permittivity and Born charges with their ground state (46 atoms, 24 k-points, further k-points of its own for the field's response): 6.2 min on 4 vCPUs (Intel Xeon 6975P-C).", "Together these used 7.5 vCPU-hours."]}}